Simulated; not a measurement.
{"formula": "Ni5Si2", "space_group": "Cccm", "property": "plasma frequency and Fermi velocity", "method": {"name": "r²SCAN", "program": "The DFT code and BoltzTraP2 26.3.1", "known_error": "In our tests on 28 metals, its plasma frequencies missed the measured ones by 13% in the median and were mostly too high, most of all in the magnets Fe and FeSn, at 1.7 and 2.6 times the measured."}, "notes": ["BoltzTraP2 interpolated the bands from 1549 irreducible k-points. The sums over the Fermi surface are at 300 K, without spin–orbit coupling. The plasma frequency is Drude's, unscreened. All electrons are taken to have one mean free path λ, which isn't calculated. Correlations that make electrons heavier are left out."], "structure": {"cell": {"a": 5.655, "b": 11.014, "c": 4.868}, "sites": [["Ni", "4a", 0, 0, 0.25], ["Ni", "8h", 0, 0.2291, 0.25], ["Ni", "8l", 0.1609, 0.4068, 0], ["Si", "8l", 0.2336, 0.617, 0]], "relaxed_in": "r²SCAN", "starting_structure": "a calculated one from the Alexandria database"}, "values": {"plasma_frequency_eV": 2.99, "rms_fermi_velocity_1e5_m_per_s": 2.7, "resistivity_times_mean_free_path_1e-16_ohm_m2": 16.2, "lowest_plasma_frequency_eV": 2.34, "highest_plasma_frequency_eV": 3.32, "resistivity_times_mean_free_path_along_best_axis_1e-16_ohm_m2": 13.1, "resistivity_times_mean_free_path_along_worst_axis_1e-16_ohm_m2": 24.6}, "ground_state": {"method": "r²SCAN", "program": "dft", "energy_above_hull_meV_per_atom": 45, "magnetic_order": "none"}, "notes_on_the_results": {"notes": ["The plasma frequency is 3.32 eV along a, 3.20 along b and 2.34 along c, with a root mean square of 2.99. On their own k-mesh, these sums have 0.51 states per eV and atom at the Fermi level.", "The resistivity times λ is 13.1 × 10⁻¹⁶ Ω m² along a, 14.6 along b and 24.6 along c, with a harmonic mean of 16.2.", "The remaining notes are on the crystal's structure and ground state.", "Another structure of this formula, one built by analogy with a form of Ni₅Ge₂, in space group P6_3cm, lies 40 meV per atom below the crystal."]}, "run_times": {"this_property": ["r²SCAN single point with band energies, 8 runs (14 atoms, 288 k-points): from 12 s (bands at 92 k-points) to 37 s (bands at 775 k-points) on 16 vCPUs (AMD EPYC), summing to 3.4 min.", "BoltzTraP2, band interpolation and Boltzmann transport, 4 runs (14 atoms, 8 bands): from 5 s (574 irreducible k-points) to 13 s (1,549 irreducible k-points) on 4 vCPUs (Intel Xeon), summing to 30 s.", "Together these used 56 vCPU-minutes."]}}